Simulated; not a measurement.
{"formula": "AgAsS2", "space_group": "C2/c", "property": "Bader charges", "method": {"name": "r²SCAN, with Bader's analysis of the density", "program": "our DFT code", "known_error": "In our tests on over 100 crystals, our DFT code's and VASP's mean charges of an element differed by 0.01 e in the median, and by about 0.3 e at most, in perchlorates, where our DFT code's match a calculation with all the electrons."}, "notes": ["Sites are numbered by element in the order of the structure's list, and are given only where an element's atoms differ by 0.05 e or more.", "A Bader charge is not an oxidation state: in a salt it's usually smaller, and in an alloy it also counts how the atoms share the space.", "Our own script averages the atoms' charges, and gives any maximum of the density on a bond between two like atoms of a non-metal or metalloid to those atoms.", "The remaining notes are on the crystal's structure and ground state.", "A real form can lie above another if it is made at high pressure or temperature. DFT can also misrank two forms, as r²SCAN puts rutile above anatase, and hcp Co above bcc.", "r²SCAN puts Cu's and Ag's filled d levels too high, so such a compound's gap is typically 0.6 to 1.1 eV too narrow, and can close."], "caution": "The crystal's structure or ground state is in some doubt; see the notes after the results.", "structure": {"cell": {"a": 15.256, "b": 7.884, "c": 17.439, "beta": 100.86}, "sites": [["Ag", "4e", 0, 0.1216, 0.25], ["Ag", "4e", 0, 0.6378, 0.25], ["Ag", "8f", 0.0671, 0.1166, 0.5793], ["Ag", "8f", 0.1427, 0.3855, 0.4119], ["As", "8f", 0.0932, 0.3832, 0.0876], ["As", "8f", 0.1721, 0.1142, 0.9201], ["As", "8f", 0.2469, 0.1405, 0.2311], ["S", "8f", 0.0017, 0.4078, 0.8967], ["S", "8f", 0.0687, 0.0917, 0.4126], ["S", "8f", 0.1262, 0.3267, 0.2207], ["S", "8f", 0.143, 0.1593, 0.7871], ["S", "8f", 0.2072, 0.4352, 0.5733], ["S", "8f", 0.2172, 0.032, 0.1111]], "relaxed_in": "r²SCAN", "starting_structure": "a measured one from the Crystallography Open Database"}, "values": {"mean_charges_e": {"Ag": 0.47, "As": 0.88, "S": -0.67}, "charges_of_unlike_sites_e": {"S1": -0.71, "S2": -0.72, "S3": -0.64, "S4": -0.64, "S5": -0.61, "S6": -0.72}, "mean_basin_volumes_Å3": {"Ag": 20.6, "As": 18.7, "S": 23.3}}, "ground_state": {"method": "r²SCAN", "program": "our DFT code", "energy_above_hull_meV_per_atom": 11, "magnetic_order": "none"}, "notes_on_the_results": {"notes": ["The remaining notes are on the crystal's structure and ground state.", "The crystal lies 11 meV per atom above another structure of this formula, a measured one (COD 9008166) in space group R-3."]}, "run_times": {"this_property": ["Our DFT code, r²SCAN single point with Bader charges (48 atoms, 50 k-points): 64 s on 16 vCPUs (AMD EPYC)."]}}